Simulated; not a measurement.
{"subject": "Diffusion of one Mo adatom on Ta(110) with Sn in a quarter of its top layer", "series": ["Adatoms on Ta(110) with Sn in a quarter of its top layer, in which the adatom changes", "Mo adatoms on Ta(110), with a solute in a quarter of its top layer, in which the solute changes"], "substrate": "The cell has Sn₄Ta₆₀ and one adatom, in 11.41 × 11.41 Å at 109°, and is 22.5 Å high. It was cut from the bcc crystal (a = 3.294 Å in r²SCAN+rVV10), with close-packed rows along x, and its lowest 32 atoms are held. The added element's arrangement is a chosen model, p(2×2), and wasn't compared with others, such as mixed, clustered or misfitted ones. The clean slab was relaxed in each semilocal method, also from one random shake, which found nothing lower by over 0.02 eV. No other reconstruction was tried, whatever the real face does.", "method": {"r²SCAN+rVV10": "Plane-wave PAW in the DFT code, with a cutoff of 450 eV (the middle of a smooth one), 3 × 3 k-points centred on Γ, Gaussian smearing of 0.15 eV extrapolated to zero, and a dipole correction. Spin is collinear, with a free moment. Each site and saddle is converged to 0.03 eV/Å on DFT's own forces, and each saddle's DFT curvature along its path is negative or nearly zero, unless a doubt says otherwise. Forces had an SCF tolerance of 1e-6 eV an atom, which is looser than the default. Each energy had the default, and the program's search for lower electronic states.", "PBEsol": "Converged in the same way at its own lattice constant (-0.4%), with a cutoff of 420 eV. Its points began at r²SCAN+rVV10's, and it had no search of its own for other sites or paths.", "RPBE": "Converged in the same way at its own lattice constant (+1.4%), with a cutoff of 420 eV. Its points began at r²SCAN+rVV10's, and it had no search of its own for other sites or paths.", "search": "The learned potential PET-MAD-S v1.6.0 and then PET-OMat-S v1.0.0, corrected to this case's 43 r²SCAN+rVV10 points, proposed the structures. From 13 unlike places it found 2 sites and traced 6 paths between sites, and 5 exchanges with one surface atom, of which DFT followed the lowest if it came within about 0.6 eV of the hops. Every energy here is DFT's, but which sites a saddle joins, and the stability of each point in other directions, rest on that corrected potential.", "left_out": "The energies have no zero-point or thermal part, and no spin–orbit coupling. The cell is neutral, and the surface has no defects but those named."}, "known_errors": ["No measurement on a strained, capped, alloyed or partly covered metal was compared. Against 87 measured barriers on flat faces, mostly of metals, r²SCAN+rVV10's median error is 26% (0.08 eV), more often too high than too low, which misses our mark of 20%. Between cases that share an adatom or a substrate and differ by over 0.1 eV, it has the right order in 169 of 186 pairs, with a mean error of 47% of the mean difference. The measurements have errors too, and those of different laboratories sometimes differ severalfold. On the 67 that all three have, the median errors are 25% in r²SCAN+rVV10, 26% in PBEsol and 19% in RPBE.", "Against 26 measured adsorption energies of metal atoms, nearly all on metals, r²SCAN+rVV10's median error is 26% (0.53 eV; always guessing the measured median gives 15%), and it binds too strongly in 21. That misses our mark of 10%.", "A harder search from other starts, begun on another potential, was made for 24 random cases of this sort. It changed none of 31 barriers by over 0.03 eV, and 2 more had a value in only one of the searches. Rearranged structures are only met by chance, and it met one over 0.1 eV below the usual search's lowest in 1 of those cases. In one its lowest site was 1.6 eV (20%) higher.", "In 15 random cases on flat metals, two more layers with a finer k-mesh and more vacuum changed barriers by a mean of 0.01 eV (2% of their mean size) and at most 0.03 eV, and adsorption energies by a mean of 0.04 eV (1% or less of their mean size) and at most 0.14 eV. In 1 case the larger cell gave no barrier. In one more the two cells' lowest sites were unlike structures, 2.8 eV apart.", "In 11 random cases on flat metals, a wider cell changed barriers by a mean of 0.01 eV (3% of their mean size) and at most 0.07 eV, and adsorption energies by a mean of 0.04 eV (1% of their mean size) and at most 0.11 eV. In one more the two cells' lowest sites were unlike structures, 1.1 eV apart."], "meanings": "An adsorption energy is from the clean slab and the free atom, and is negative where the atom binds. A barrier for hopping is the highest saddle on the lowest route that was found from the adatom's lowest site to a copy of it, less that site's energy. A structure counts as rearranged, and not as a site, if an atom of the slab has left its place, or if the adatom lies over 2 Å below where it would touch the slab from above (by covalent radii). In an exchange the adatom takes a surface atom's place, and that atom becomes the adatom. Its barrier also counts from the lowest site.", "energies_eV": {"barrier for hopping, in the easiest direction": {"r²SCAN+rVV10": 1.483, "PBEsol": 1.621, "RPBE": 1.558}, "barrier for exchange with a surface atom": {"r²SCAN+rVV10": 1.033, "PBEsol": 0.924, "RPBE": 0.812}, "adsorption energy": {"r²SCAN+rVV10": -4.125, "PBEsol": -5.193, "RPBE": -4.024}, "energy after an exchange, from the adatom's lowest site": {"r²SCAN+rVV10": -1.707}}, "agreement_between_methods": ["The barrier for hopping spans 0.138 eV among these 3 methods, or 9% of their mean size.", "The adsorption energy spans 1.169 eV among these 3 methods, or 26% of their mean size.", "Of the easiest hop and exchange, exchange is lower in r²SCAN+rVV10, PBEsol and RPBE.", "They agree on the sign of each energy that more than one of them gives."], "rates_per_second": {"about": "At 25, 100, 250 and 400 °C, for crossing one copy of that saddle from the site that its barrier counts from, by transition-state theory with no tunnelling or recrossing. Every method takes r²SCAN+rVV10's prefactors, which treat the adatom alone, on a held slab, as a quantum harmonic oscillator. The prefactors haven't been checked against measurements, and an error of 0.1 eV in a barrier changes a rate 49-fold at 25 °C and 5.6-fold at 400 °C.", "hopping, in the easiest direction": {"prefactor": "9.5e12, 9.3e12, 9.1e12, 9.1e12 (from vibrations of 3.4, 5.0 and 6.0 THz at the site, and 2.9 and 3.9 THz across the saddle)", "r²SCAN+rVV10": "8.1e-13, 8.7e-8, 4.7e-2, 7.2e1", "PBEsol": "3.8e-15, 1.2e-9, 2.2e-3, 6.6e0", "RPBE": "4.4e-14, 8.4e-9, 9.0e-3, 2.0e1", "fastest_over_slowest": "2.2e2, 73, 21, 11"}, "exchange with a surface atom": {"prefactor": "9.5e12, 9.3e12, 9.1e12, 9.1e12 (assumed to be that for hopping in the easiest direction, so these rates may be tenfold off or more)", "r²SCAN+rVV10": "3.3e-5, 1.0e-1, 1.0e3, 1.7e5", "PBEsol": "2.3e-3, 3.1e0, 1.1e4, 1.1e6", "RPBE": "1.8e-1, 1.0e2, 1.4e5, 7.6e6", "fastest_over_slowest": "5.4e3, 9.7e2, 1.3e2, 45"}}, "routes_in_r²SCAN+rVV10": {"barrier for hopping, in the easiest direction": "Routes of this height span the whole plane. On the corrected potential one of them has 2 moves, of 2.4 and 3.3 Å, and advances by (-5.7, 0.0) Å.", "barrier for exchange with a surface atom": "On the corrected potential the Sn atom that is pushed out ends 3.6 Å from where the adatom was."}, "sites_and_saddles_in_r²SCAN+rVV10": {"lowest site": {"place": "0.3 Å from a long bridge (the lattice's own site)", "nearest_neighbours_A": "1 Ta at 2.39, 2 Ta at 2.61", "height_over_the_clean_slab's_outermost_atom_A": 1.1, "most_displaced_atom_of_the_slab": "Ta, by 0.47 Å", "adatom's_Bader_charge_e": -0.43, "adatom's_Hirshfeld_moment_muB": 0.0, "change_in_the_work_function_eV": -0.22, "atoms_around_the_adatom_A": "Mo 0.00 0.00 0.00; Ta -1.02 -1.45 -1.60; Ta -1.60 1.45 -1.46; Ta 1.90 -1.03 -1.46; Sn 1.34 1.90 -1.29; Ta 0.16 0.22 -3.69"}, "saddle of the hop": {"energy_over_the_lowest_site_eV": 1.483, "place": "0.5 Å from a short bridge", "nearest_neighbours_A": "1 Ta at 2.43", "height_over_the_clean_slab's_outermost_atom_A": 1.71, "most_displaced_atom_of_the_slab": "Sn, by 0.23 Å", "adatom's_Bader_charge_e": -0.08, "adatom's_Hirshfeld_moment_muB": 3.01, "cell's_moment_muB": 3.26, "change_in_the_work_function_eV": -0.38, "adatom's_rough_share_of_the_motion_along_the_path": 0.95, "atoms_around_the_adatom_A": "Mo 0.00 0.00 0.00; Ta 0.43 -0.91 -2.21; Sn -0.58 1.90 -1.90; Ta -2.38 -0.88 -1.99; Ta 2.31 1.80 -2.14; Ta 3.29 -0.88 -2.01; Sn 1.42 -3.55 -1.73"}, "saddle of the exchange": {"energy_over_the_lowest_site_eV": 1.033, "nearest_neighbours_A": "1 Ta at 2.47, 1 Ta at 2.53, 1 Ta at 2.54, 1 Sn at 2.68", "height_over_the_clean_slab's_outermost_atom_A": 0.82, "most_displaced_atom_of_the_slab": "Sn, by 1.64 Å, with its neighbours 1 Mo at 2.68, 1 Ta at 2.75, 2 Ta at 2.85 Å", "adatom's_Bader_charge_e": -0.46, "adatom's_Hirshfeld_moment_muB": 0.37, "cell's_moment_muB": 0.17, "change_in_the_work_function_eV": 0.0, "adatom's_rough_share_of_the_motion_along_the_path": 0.35, "atoms_around_the_adatom_A": "Mo 0.00 0.00 0.00; Ta -1.23 -1.73 -1.27; Ta 1.70 -1.40 -1.26; Ta -1.89 1.14 -1.26; Sn 1.52 2.19 0.31; Ta -0.08 -0.11 -3.33; Ta 3.66 1.20 -1.30; Ta -0.10 3.88 -1.31"}, "end of the exchange": {"energy_over_the_lowest_site_eV": -1.707, "nearest_neighbours_A": "2 Ta at 2.68, 2 Ta at 2.69, 1 Ta at 2.75, 1 Ta at 2.78, 1 Sn at 2.79", "height_over_the_clean_slab's_outermost_atom_A": -0.41, "most_displaced_atom_of_the_slab": "Sn, by 2.46 Å, with its neighbours 1 Mo at 2.79, 1 Ta at 2.80, 2 Ta at 3.06 Å", "place": "in the place of the atom that it pushed out", "adatom's_Bader_charge_e": -0.66, "adatom's_Hirshfeld_moment_muB": 0.0, "change_in_the_work_function_eV": 0.21, "atoms_around_the_adatom_A": "Mo 0.00 0.00 0.00; Ta -2.68 -0.05 -0.05; Ta 0.85 -2.55 -0.05; Ta 2.69 0.09 0.01; Ta -0.81 2.56 0.01; Ta -0.93 -1.32 -2.22; Ta 0.97 1.37 -2.22; Sn 0.99 1.40 2.20; Ta -1.89 1.38 -2.28; Ta 1.93 -1.33 -2.28; Ta -1.95 -2.76 0.04; Ta 2.01 2.85 0.04"}, "other site 1": {"energy_over_the_lowest_site_eV": 0.118, "place": "0.3 Å from a long bridge (the lattice's own site)", "nearest_neighbours_A": "2 Ta at 2.50, 1 Ta at 2.61", "height_over_the_clean_slab's_outermost_atom_A": 1.34, "most_displaced_atom_of_the_slab": "Sn, by 0.13 Å", "adatom's_Bader_charge_e": -0.4, "adatom's_Hirshfeld_moment_muB": 0.0, "change_in_the_work_function_eV": -0.23, "atoms_around_the_adatom_A": "Mo 0.00 0.00 0.00; Ta 0.76 1.56 -1.80; Ta -1.21 -1.23 -1.80; Ta 1.67 -1.18 -1.62; Sn -2.11 1.49 -1.23; Ta -0.25 0.17 -4.07; Sn 3.64 1.57 -1.37; Sn -0.27 -3.95 -1.36"}}, "clean_surface": {"work_function_eV": {"r²SCAN+rVV10": 4.42, "PBEsol": 4.4, "RPBE": 4.17}, "top_layer's_d_band_centre_from_the_Fermi_level_eV": {"r²SCAN+rVV10": {"Ta": 1.08}}}, "free_atom": {"moment_muB": {"r²SCAN+rVV10": 6.0, "PBEsol": 6.0, "RPBE": 6.0}}, "run_times": ["r²SCAN+rVV10 relaxation of a bulk metal in the DFT code (1 atoms): 12 s on 8 vCPUs (AMD EPYC).", "r²SCAN+rVV10 relaxation of a clean slab (64 atoms): 951 s on 16 vCPUs (AMD EPYC).", "search for sites and paths on the learned potential PET-MAD-S v1.6.0 (65 atoms): 647 s on 8 vCPUs (AMD EPYC).", "r²SCAN+rVV10 single points that steer the search in the DFT code, 11 runs (65 atoms): 218 to 1,283 s each on 16 vCPUs (AMD EPYC, Intel Xeon).", "search for sites and paths on the learned potential PET-OMat-S v1.0.0, corrected to the DFT points so far, 5 runs (65 atoms): 282 to 434 s each on 8 vCPUs (AMD EPYC, Intel Xeon).", "r²SCAN+rVV10 points that settle a minimum, and its search for lower states, in the DFT code, 3 runs (65 atoms): 1,890 to 3,578 s each on 16 vCPUs (AMD EPYC, Intel Xeon).", "r²SCAN+rVV10 points that settle a saddle, and its search for lower states, in the DFT code, 3 runs (65 atoms): 3,019 to 5,951 s each on 16 vCPUs (AMD EPYC, Intel Xeon).", "r²SCAN+rVV10 single point of a clean slab, with the search for lower states, in the DFT code (64 atoms): 926 s on 16 vCPUs (AMD EPYC).", "r²SCAN+rVV10 states of a free atom in the DFT code (1 atoms): 25 s on 8 vCPUs (AMD EPYC).", "r²SCAN+rVV10 single points for the adatom's vibrations in the DFT code, 2 runs (65 atoms): 439 to 873 s each on 16 vCPUs (AMD EPYC).", "PBEsol relaxation of a bulk metal in the DFT code (1 atoms): 8 s on 8 vCPUs (AMD EPYC).", "PBEsol relaxation of a clean slab, 2 runs (64 atoms): 50 to 671 s each on 16 vCPUs (Intel Xeon).", "PBEsol single point of a clean slab, with the search for lower states, in the DFT code (64 atoms): 907 s on 16 vCPUs (Intel Xeon).", "PBEsol states of a free atom in the DFT code (1 atoms): 10 s on 8 vCPUs (AMD EPYC).", "PBEsol points that settle a minimum, and its search for lower states, in the DFT code, 2 runs (65 atoms): 607 to 705 s each on 16 vCPUs (AMD EPYC).", "PBEsol points that settle a saddle, and its search for lower states, in the DFT code, 2 runs (65 atoms): 732 to 2,125 s each on 16 vCPUs (AMD EPYC, AMD EPYC 9755).", "RPBE relaxation of a bulk metal in the DFT code (1 atoms): 9 s on 8 vCPUs (AMD EPYC).", "RPBE relaxation of a clean slab, 2 runs (64 atoms): 75 to 497 s each on 16 vCPUs (AMD EPYC, Intel Xeon 6975P-C).", "RPBE single point of a clean slab, with the search for lower states, in the DFT code (64 atoms): 573 s on 16 vCPUs (AMD EPYC).", "RPBE states of a free atom in the DFT code (1 atoms): 9 s on 8 vCPUs (AMD EPYC).", "RPBE points that settle a minimum, and its search for lower states, in the DFT code, 2 runs (65 atoms): 1,679 to 1,856 s each on 16 vCPUs (Intel Xeon).", "RPBE points that settle a saddle, and its search for lower states, in the DFT code, 2 runs (65 atoms): 803 to 1,148 s each on 16 vCPUs (AMD EPYC)."]}